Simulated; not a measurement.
{"formula": "Rb5SiAs3", "space_group": "Pnma", "property": "band gap under pressure", "method": {"name": "r²SCAN+rVV10, from cells of slightly less and more volume with the shape and atoms relaxed, at 0 K", "program": "dft", "known_error": "In our tests of r²SCAN on nine mostly stiff crystals without moments, the gap's dE/d ln V was on average 1.0 eV from the measured one and its dE/dP 7 meV per GPa, though a soft crystal's error per GPa can be many times that."}, "caution": "Some of these results are doubtful; see the notes after them.", "values": {"gap_slope_with_pressure_meV_per_GPa": 20.5, "gap_slope_with_log_volume_eV": -0.39, "least_direct_gap_slope_with_log_volume_eV": -2.76, "hydrostatic_bulk_modulus_GPa": 19.1}, "structure": {"cell": {"a": 14.053, "b": 5.629, "c": 15.383}, "sites": [["Rb", "4c", 0.057, 0.25, 0.1529], ["Rb", "4c", 0.068, 0.25, 0.446], ["Rb", "4c", 0.1171, 0.25, 0.6827], ["Rb", "4c", 0.2834, 0.25, 0.2885], ["Rb", "4c", 0.3544, 0.25, 0.5449], ["Si", "4c", 0.2606, 0.25, 0.9254], ["As", "4c", 0.0993, 0.25, 0.9063], ["As", "4c", 0.3136, 0.25, 0.0659], ["As", "4c", 0.365, 0.25, 0.8097]], "relaxed_in": "r²SCAN+rVV10", "starting_structure": "a measured one from the Crystallography Open Database"}, "ground_state": {"method": "r²SCAN+rVV10", "program": "dft", "energy_above_hull_meV_per_atom": 0, "band_gap_eV": 0.83, "magnetic_order": "none"}, "notes_on_the_results": {"notes": ["With 2% less and more volume (steps of 0.02 in ln V), and the shape and atoms relaxed, the pressure changes by +0.40 and −0.36 GPa, which is a bulk modulus of 19.1 GPa. Each 1% of volume changes a by 0.33%, b by 0.24% and c by 0.43%.", "The r²SCAN+rVV10 gap changes by +8 meV when squeezed and by −8 meV when stretched, so dE/d ln V is −0.39 eV and dE/dP is 20.5 meV per GPa.", "The least direct gap changes by +55 meV when squeezed and by −55 meV when stretched, so its dE/d ln V is −2.76 eV and its dE/dP is 144.8 meV per GPa.", "A slope of under 1 eV in the volume is within the method's error, so even its sign is unsure.", "The remaining notes are on the crystal's structure and ground state.", "At its size, the gap in r²SCAN+rVV10 is typically 20 to 40% too narrow, by our tests, and can be under half the real one."]}, "run_times": {"this_property": ["r²SCAN+rVV10 relaxation in a fixed cell, 8 runs (36 atoms, 32 k-points): from 27 s (3 steps) to 51 s (5 steps) on 16 vCPUs (AMD EPYC), summing to 4.5 min.", "r²SCAN+rVV10 single point with band energies, 3 runs (36 atoms, 20 k-points, bands at 28 k-points): 20 to 30 s each on 16 vCPUs (AMD EPYC), summing to 72 s.", "Together these used 92 vCPU-minutes."]}}